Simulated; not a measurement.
{"film": "organosilicate glass (SiCOH) with CH₂ as a quarter of its bridges", "guest": "Na", "method": "Plane-wave PAW DFT in our DFT code, at Γ, in fixed periodic cells with one added atom of the guest. Many starts were proposed by a learned potential, and r²SCAN found every structure here, with a cutoff of 330 eV, coarse grids and a held total spin. Energies are single points at those structures, with a free spin and the program's search for lower electronic states, in r²SCAN, r²SCAN+rVV10 and PBEsol at 570 eV, and in HSE06 and DD-PBE0 at 510 eV. (The cutoffs are smooth, and the program's warnings quote their upper ends, 10% higher.) Another method may prefer another site, spin or path than r²SCAN's. DD-PBE0 is PBE0 with 1/ε∞ of exact exchange, here 0.44. A full shell with a wide gap was tested for a magnetic state only in r²SCAN. There is no spin–orbit coupling, and no thermal or zero-point term. A cell's highest filled and lowest empty Kohn–Sham levels are given where they lie at the guest, shifted for its images, which can put them outside the gap.", "cells": "The film is modelled by 5 periodic cells, with no surface, which were chosen from 12 for a low energy and a wide gap. Each was built from chosen groups, with no dangling bond, by Wooten, Winer and Weaire's bond switching on our own rough springs, at a chosen 1.75 g/cm³, so its chemistry is assumed, and a deposited film has more defects. The learned potential PET-MAD-S 1.6 then relaxed each, with or without a brief anneal, and kept whichever of 50 or more local disturbances lowered it, and r²SCAN+rVV10 relaxed it to zero stress. This record uses 3 of them.", "check_against_measurements": "We found no measured energy of solution or charge level to check these against. Ten ions' bonds in silica, two silicate glasses and As₂Se₃ were a mean of 3.7% from those in X-ray absorption, and mostly too long, which missed our mark of 3%. The measured ions have compensating charges nearby, which these lack, and six are in a glass of another composition.", "known_errors": "Cells scatter by a median 0.14 eV, and in 10 trials another seed's first search moved the stablest energy by a mean of 0.15 eV (each about 6% of a typical one), and at worst by 0.65 eV. In cells four times as large, 9 energies at charge +1 moved by a mean of 0.02 eV (about 1%), 16 at +2 by 0.10 eV (2%), and 10 at higher charges by 0.25 eV (5%), and at worst by 0.53 eV. About a tenth of charged sites have a potential that is centred away from the guest, and can be further off. VASP's r²SCAN, at the same structures, differed from 21 energies of solution by a mean of 0.04 eV (1.5%). A search twice as hard found a site over 0.1 eV lower for 16 of 81 charges, and ended that much higher for 3. Real films have rarer and deeper sites, and other defects, than a few small cells do, and their density may differ.", "film_alone": {"atoms_in_a_cell": {"Si": 32, "C": 16, "O": 48, "H": 32}, "density_g_per_cm3": 1.85, "r²SCAN_permittivity_at_Γ_as_a_median_of_three_cells": {"static": 3.51, "optical": 2.25}, "gap_at_Γ_eV": {"r²SCAN": 5.6, "r²SCAN+rVV10": 5.43, "PBEsol": 5.04, "HSE06": 6.34, "DD-PBE0": 8.67}}, "definitions": "An energy of solution is that of moving one atom from its own crystal (bcc Na, relaxed in each semilocal method on a dense mesh), or from the vacuum, to the lowest site found in a cell. Any electrons go to or from the middle of that method's gap. A real contact sets another Fermi level, and each eV higher adds the charge × 1 eV, so a negative energy needn't mean that the metal dissolves. A charge is the whole cell's, and needn't be the guest's oxidation state. Its images are corrected by Kumagai and Oba's scheme. Charges from 0 to +1 were tried. A learned potential relaxed over 100 starts in a cell, in its voids and its bonds, and at each charge r²SCAN relaxed the lowest few and some others. The guest replaces no atom, so a slow reaction with the film could end lower. A charge has values only if r²SCAN leaves no loose electron, hole or spin in the film in at least half of the cells, though the film's own bonds may take up or give a pair of electrons. A level under 0 or over the gap lies in a band. Two of the film's atoms count as bonded up to 0.33 Å over their covalent radii's sum, unless both are Si, Ge, B or P and they share two or more N, O or C neighbours. A bond is listed as broken or made only if their distance also changes by over 0.5 Å, and a metal's contacts with metals, Si or Ge aren't listed.", "references'_moments_μB": {"the_free_atom": 1.0}, "methods_agree_on": {"the_stablest_charge": true, "the_sign_from_its_crystal": true, "the_sign_from_the_free_atom": true}, "doubts": ["Some of these results are doubtful; see the notes after them."], "notes_on_the_results": {"doubts": ["At charge 0 in cell 3, in r²SCAN, r²SCAN+rVV10, PBEsol, HSE06 and DD-PBE0, an electron lies in the film, away from the guest.", "At charge 0 in cell 3, the program questions the state or energy in HSE06 and DD-PBE0 (gap_may_close)."]}, "run_times": ["the guest's starting places, by geometry alone, 3 runs: 10 to 11 s each on 4 vCPUs (AMD EPYC).", "relaxations with a learned potential, and not DFT, 12 runs (129 atoms): 5 to 29 s each on one shared H100.", "relaxations at each charge, in r²SCAN at the searches' cutoff, in our DFT code, 3 runs (129 atoms): 713 to 895 s each on 8 vCPUs (AMD EPYC).", "single points in r²SCAN, then r²SCAN+rVV10, then PBEsol, with the search for lower states, in our DFT code, 9 runs (128 to 129 atoms): 62 to 197 s each on 8 vCPUs (AMD EPYC, Intel Xeon).", "single points in HSE06, then DD-PBE0, with the search for lower states, in our DFT code, 9 runs (128 to 129 atoms): 14 to 33 s each on one H200.", "relaxations of the film with the guest taken out, in r²SCAN at the searches' cutoff, in our DFT code, 3 runs (128 atoms): 83 to 147 s each on 4 vCPUs (AMD EPYC).", "the free atom in r²SCAN, in our DFT code (1 atoms): 24 s on 8 vCPUs (AMD EPYC).", "the free atom in r²SCAN+rVV10, in our DFT code (1 atoms): 30 s on 8 vCPUs (AMD EPYC).", "the free atom in PBEsol, in our DFT code (1 atoms): 10 s on 8 vCPUs (AMD EPYC).", "the free atom in HSE06, in our DFT code (1 atoms): 23 s on 8 vCPUs (AMD EPYC).", "the free atom in DD-PBE0, in our DFT code (1 atoms): 33 s on 8 vCPUs (AMD EPYC).", "the guest's own crystal, relaxed in r²SCAN, in our DFT code (1 atoms): 10 s on 8 vCPUs (AMD EPYC).", "the guest's own crystal, relaxed in r²SCAN+rVV10, in our DFT code (1 atoms): 10 s on 8 vCPUs (AMD EPYC).", "the guest's own crystal, relaxed in PBEsol, in our DFT code (1 atoms): 8 s on 8 vCPUs (AMD EPYC)."]}